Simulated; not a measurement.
{"formula": "Sc2Mg2Ag", "space_group": "I4/mmm", "property": "electron–phonon coupling and superconductivity", "method": {"name": "Harmonic phonons and their coupling to the electrons by linear response in r²SCAN, without spin–orbit coupling, and then the isotropic Eliashberg equations, with an assumed μ* of 0.13, the conventional value (arXiv:cond-mat/9604124), which we take at the phonons' root mean square energy", "program": "dft", "known_error": "In our tests on 39 superconductors it gave 0.3 to 5.5 times the measured transition temperature, and typically 1.3 times, on 20 its λ was typically 1.5 times the value inferred from experiment, and a few metals that hardly superconduct, or don't, got transitions of up to 12 K."}, "notes": ["The mesh of phonons stands for a supercell 15 Å wide. The electrons' smearing of 0.4 eV, with which the phonons were calculated, can hide a weak charge-density wave. For the sums over the Fermi surface, the phonons and their coupling were interpolated onto a much denser mesh.", "Spin fluctuations are left out, and if they are strong here they would lower the transition, or remove it.", "A transition temperature of zero means that none was found down to 0.1 K.", "Our own script gets the gap at 0 K, which is Δ and not 2Δ, from the isotropic transition by Mitrović's fit, the coherence length from that gap, and the penetration depth from λ and the plasma energy, as means over directions for a crystal without defects."], "caution": "Some of these results are doubtful; see the notes after them.", "values": {"electron_phonon_coupling_lambda": 0.39, "lambda_by_the_element_that_moves": {"Sc": 0.12, "Mg": 0.08, "Ag": 0.19}, "three_lowest_branches_share_of_lambda_percent": 56, "most_strongly_coupled_share_of_the_zone_that_gives_half_of_lambda_percent": 37, "superconducting_temperature_K": 0.12, "superconducting_temperature_at_other_mu_star_K": {"0.10": 0.3, "0.16": 0}, "superconducting_temperature_anisotropic_K": 0.14, "superconducting_temperature_by_mcmillans_formula_K": 0.16, "superconducting_temperature_by_allen_and_dynes_formula_K": 0.16, "superconducting_gap_meV": 0.018, "london_penetration_depth_nm": 57, "coherence_length_nm": 3900, "sommerfeld_coefficient_with_phonon_enhancement_mJ_per_K2_per_mol_of_formula_units": 11, "states_of_both_spins_at_fermi_level_per_eV_per_atom": 0.64, "plasma_energy_eV": 4.1, "root_mean_square_fermi_speed_1e6_m_per_s": 0.47, "coupling_weighted_logarithmic_mean_phonon_energy_meV": 9.2, "coupling_weighted_root_mean_square_phonon_energy_meV": 15, "lambda_times_mean_square_phonon_energy_meV2": 90, "phonon_energy_below_which_half_of_lambda_lies_meV": 7.0, "highest_phonon_energy_meV": 32}, "structure": {"cell": {"a": 3.417, "c": 18.806}, "sites": [["Sc", "4e", 0, 0, 0.4113], ["Mg", "4e", 0, 0, 0.2007], ["Ag", "2a", 0, 0, 0]], "relaxed_in": "r²SCAN", "starting_structure": "a calculated one from the Alexandria database"}, "ground_state": {"method": "r²SCAN", "program": "dft", "energy_above_hull_meV_per_atom": 17, "magnetic_order": "none"}, "notes_on_the_results": {"notes": ["The density of states is averaged over much less than 0.1 eV, and a mean over that range differs from it.", "The anisotropic transition temperature is from equations that let the gap vary over the Fermi surface, and follow the density of states away from the Fermi level. At a quarter of that temperature, the middle 90% of the states at the Fermi level have gaps of 0.012 to 0.027 meV, a spread of 74% of their mean. With a transition under 1 K, that spread is unsure, and isn't among the values.", "With an eighth of the points on the mesh for the Fermi surface, λ comes out 3% lower, and the transition 0.1 K lower. The full mesh's density of states is within 3% of the converged one. The phonons' own mesh wasn't refined. The phonons were calculated directly at none of the wavevectors that would double the primitive cell, so an instability there could be missed."]}, "run_times": {"this_property": ["r²SCAN single point, 2 runs (5 atoms): 3 s (100 k-points) and 11 s (800 k-points) on 4 vCPUs (Intel Xeon).", "r²SCAN relaxation (5 atoms, 324 k-points, 5 steps): 6 s on 4 vCPUs (Intel Xeon 6975P-C).", "r²SCAN DFPT electron–phonon coupling with its ground state, Boltzmann resistivity and Eliashberg equations (5 atoms, 200 k-points, 25-point q-mesh, 5,400-point fine k- and q-mesh): 15 min on 16 vCPUs (AMD EPYC).", "Together these used 4.1 vCPU-hours."]}}